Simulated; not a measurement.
{"formula": "Tb3O2(SeO3)2Cl", "space_group": "Pnma", "property": "orbital make-up of the electronic states", "method": {"name": "r²SCAN, with Löwdin's projections of the states", "program": "our DFT code", "known_error": "In our tests on 61 crystals, our DFT code and VASP agreed within 0.05 eV on a centre and 1 point on a share nine times in ten, but another choice of orbitals often changes a share by 10 to 60% of itself, and typically moves a centre by 0.1 eV, or by 0.3 for an early metal's d and 0.7 for a metal's p."}, "notes": ["Our DFT code projects the states on free atoms' orbitals, made orthogonal by Löwdin's method, and our own script averages over energy, so counts and shares are approximate.", "A shell's centre is the mean energy of the middle 80% of its filled states, over all its element's atoms, and its marks are the means around their 10% and 90% points. Its count includes its share of the bonds, so a formally empty shell has one too.", "What a shell has below the lowest energy that is counted, as in the 2s bands of N, O and F, is left out, so its count can be short.", "Energies are from the valence-band top, and states are counted down to −12 eV. A shell may have gaps between its marks, so its centre is a mean and needn't be a level. Weight in a distant band can pull a mark far out, and the centre too.", "The shares of the highest filled and the lowest empty state are means over any states that are degenerate with them. Those within 0.3 eV can differ, since a flatter band nearby can outweigh that state.", "The rest of the states lies in shells that aren't named, such as most elements' outer s, or in no orbital, as between the atoms. Most metals' empty p shells aren't projected on, so their neighbours' counts and shares take in part of that weight.", "The d shell of Tb is wide enough to take in part of the neighbours' states, so its weight in the filled states can be too high.", "These states are calculated without spin–orbit coupling, which would split Se 4p.", "The remaining notes are on the crystal's structure and ground state.", "Tb is calculated as trivalent, with its 4f electrons held in the core, so their moment and levels are left out. Its PAW file is pslibrary's, regenerated with an added f projector that was set by agreement with VASP.", "Tb's filled 4f level can really lie above the anions' bands, and narrow the gap greatly.", "The gap in r²SCAN is usually too narrow, unless a real 4f level lies inside it."], "values": {"filled_shells": {"Tb 5d": {"electrons_per_atom": 1.2, "centre_eV": -2.73, "lower_mark_eV": -5.5, "upper_mark_eV": -1.1}, "Se 4p": {"electrons_per_atom": 2.1, "centre_eV": -4.98, "lower_mark_eV": -6.1, "upper_mark_eV": -1.4}, "Cl 3p": {"electrons_per_atom": 5.5, "centre_eV": -1.9, "lower_mark_eV": -3.1, "upper_mark_eV": -0.9}, "O 2p": {"electrons_per_atom": 4.9, "centre_eV": -2.46, "lower_mark_eV": -5.7, "upper_mark_eV": -0.7}}, "shares_within_0.3_eV_of_the_valence_band_top_percent": {"O 2p": 81, "Se 4p": 6, "Tb 5d": 3, "Cl 3p": 2, "the rest": 8}, "shares_within_0.3_eV_of_the_conduction_band_bottom_percent": {"Se 4p": 39, "Tb 5d": 28, "O 2p": 16, "the rest": 16}, "shares_of_the_highest_filled_state_percent": {"O 2p": 88, "Tb 5d": 4, "Cl 3p": 4, "Se 4p": 2, "the rest": 3}, "shares_of_the_lowest_empty_state_percent": {"Se 4p": 42, "Tb 5d": 28, "O 2p": 16, "the rest": 15}}, "structure": {"cell": {"a": 5.337, "b": 15.293, "c": 10.73}, "sites": [["Tb", "4c", 0.0289, 0.25, 0.1417], ["Tb", "8d", 0.0105, 0.0761, 0.3663], ["Se", "8d", 0.0425, 0.5983, 0.1259], ["Cl", "4c", 0.0813, 0.25, 0.497], ["O", "8d", 0.1171, 0.0095, 0.8174], ["O", "8d", 0.1223, 0.1284, 0.0018], ["O", "8d", 0.1967, 0.05, 0.5605], ["O", "8d", 0.2304, 0.6582, 0.7515]], "relaxed_in": "r²SCAN", "starting_structure": "a calculated one from the Materials Project"}, "ground_state": {"method": "r²SCAN", "program": "our DFT code", "energy_above_hull_meV_per_atom": 0, "magnetic_order_without_4f_moments": "none"}, "run_times": {"this_property": ["Our DFT code, r²SCAN single point with density of states (56 atoms, 45 k-points, 264-point k-mesh for the density of states): 2.6 min on 16 vCPUs (AMD EPYC)."]}}